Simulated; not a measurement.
{"formula": "CaBi2Te4", "space_group": "R-3m", "property": "Seebeck coefficient against doping and temperature", "of": {"carriers": "electrons"}, "method": {"name": "Boltzmann equation at a constant relaxation time, on r²SCAN's bands with spin–orbit coupling and without rVV10", "program": "The DFT code and BoltzTraP2 26.3.1", "known_error": "In our tests on six undoped semimetals at 300 K, it had the wrong sign in four, and missed the measured coefficients by 9 to 177 μV/K. In later tests with the DFT code on ScAs and WSi₂, whose bands overlap by over 1 eV, it had the right signs, and missed their small coefficients by up to 7 μV/K. In our tests on 18 doped crystals with gaps under 1 eV in r²SCAN, it missed 76 measured coefficients by 24 μV/K in the median, and nine in ten by under 100. Our checks add no k-points between the lines that a note describes, so a value can occasionally be off by several times what they show, above all where many bands cross near an edge, as in a supercell."}, "notes": ["The undoped values hang on the gap, and the coefficient above all on the assumption that electrons and holes have the same relaxation time.", "Each mass is that of one parabolic band with as many electrons and the same conductivity or Seebeck coefficient. Those are of the electrons alone, and count the undoped crystal's own among them.", "The values without an axis are for grains of all orientations side by side.", "While one sign of carrier conducts, the coefficient depends on how the relaxation time changes with energy, and not on its length. The second set of values has scattering in proportion to the density of states, which in doped crystals missed measurements by more, nearly always falling short, and sometimes had the wrong sign.", "Doping only moves the Fermi level in the static crystal's bands, which is crude at 10²¹ per cm³. Phonon drag and polarons are left out, and whether the crystal can be so doped or so heated isn't calculated.", "The remaining notes are on the crystal's structure and ground state.", "Without spin–orbit coupling, the gap in r²SCAN+rVV10 of a compound of Pb, Bi or Po can be far wider than the real one, as it is in PbTe and Bi₂Te₃.", "With spin–orbit coupling a gap in r²SCAN+rVV10 is usually too narrow, so it needn't be nearer the real one than the gap without."], "caution": "Some of these results are doubtful; see the notes after them.", "values": {"net_doping_per_cm3": [1e+18, 1e+19, 1e+20, 1e+21], "seebeck_coefficient_microvolt_per_K": {"300 K": [-159, -87, -38, null], "600 K": [-76, -129, -87, null], "900 K": [-53, -88, -129, null]}, "seebeck_coefficient_with_scattering_by_density_of_states_microvolt_per_K": {"300 K": [null, -6, 16, null], "600 K": [null, -42, 27, null], "900 K": [-54, -46, 8, null]}, "seebeck_coefficient_by_axis_microvolt_per_K": {"a": {"300 K": [-158, -88, -37, null], "600 K": [-78, -130, -86, null], "900 K": [-58, -92, -128, null]}, "c": {"300 K": [-182, -84, -83, null], "600 K": [-31, -106, -116, null], "900 K": [44, -13, -158, null]}}, "conductivity_over_relaxation_time_1e18_per_ohm_m_s": {"300 K": [0.37, 1.9, 6.4, null], "600 K": [1.0, 1.6, 6.1, null], "900 K": [2.1, 2.3, 5.8, null]}, "conductivity_over_relaxation_time_by_axis_1e18_per_ohm_m_s": {"a": {"300 K": [0.54, 2.7, 9.4, null], "600 K": [1.5, 2.3, 8.9, null], "900 K": [3.0, 3.3, 8.4, null]}, "c": {"300 K": [0.042, 0.24, 0.48, null], "600 K": [0.13, 0.19, 0.61, null], "900 K": [0.3, 0.3, 0.67, null]}}, "undoped_seebeck_coefficient_microvolt_per_K": {"300 K": -90, "600 K": -62, "900 K": -49}, "undoped_seebeck_coefficient_with_scattering_by_density_of_states_microvolt_per_K": {"300 K": null, "600 K": null, "900 K": -55}, "undoped_seebeck_coefficient_by_axis_microvolt_per_K": {"a": {"300 K": -89, "600 K": -64, "900 K": -54}, "c": {"300 K": -128, "600 K": -13, "900 K": 51}}, "undoped_conductivity_over_relaxation_time_1e18_per_ohm_m_s": {"300 K": 0.22, "600 K": 1.0, "900 K": 2.1}, "undoped_conductivity_over_relaxation_time_by_axis_1e18_per_ohm_m_s": {"a": {"300 K": 0.32, "600 K": 1.4, "900 K": 3.0}, "c": {"300 K": 0.023, "600 K": 0.12, "900 K": 0.3}}, "undoped_carriers_of_each_sign_per_cm3": {"300 K": 5.1e+17, "600 K": 4.8e+18, "900 K": 1.6e+19}, "fermi_level_above_the_conduction_band_bottom_eV": {"300 K": [0.02, 0.11, 0.28, null], "600 K": [0.02, 0.07, 0.25, null], "900 K": [0.04, 0.06, 0.22, null]}, "conductivity_mass_in_electron_masses": {"300 K": [0.095, 0.15, 0.44, null], "600 K": [0.19, 0.22, 0.46, null], "900 K": [0.32, 0.34, 0.5, null]}, "seebeck_mass_in_electron_masses": {"300 K": [0.11, 0.14, 0.27, null], "600 K": [0.17, 0.18, 0.33, null], "900 K": [0.25, 0.26, 0.39, null]}, "highest_power_factor_over_relaxation_time_1e10_W_per_m_K2_s": {"300 K": 3.2, "600 K": 9.2, "900 K": 15}, "doping_at_that_power_factor_per_cm3": {"300 K": 5e+20, "600 K": 5e+20, "900 K": 4e+20}, "seebeck_coefficient_at_that_power_factor_microvolt_per_K": {"300 K": -41, "600 K": -70, "900 K": -94}, "with_a_coefficient_of_at_least_100_microvolt_per_K": {"highest_power_factor_over_relaxation_time_1e10_W_per_m_K2_s": {"300 K": 1.5, "600 K": 4.1, "900 K": 15}, "doping_at_that_power_factor_per_cm3": {"300 K": 5e+18, "600 K": 5e+19, "900 K": 4e+20}, "seebeck_coefficient_at_that_power_factor_microvolt_per_K": {"300 K": -111, "600 K": -101, "900 K": -101}}, "gap_of_these_bands_eV": 0.05}, "structure": {"cell": {"a": 4.423, "c": 42.693}, "sites": [["Ca", "3a", 0, 0, 0], ["Bi", "6c", 0, 0, 0.4251], ["Te", "6c", 0, 0, 0.1311], ["Te", "6c", 0, 0, 0.2898]], "relaxed_in": "r²SCAN+rVV10", "starting_structure": "a calculated one, made by putting other elements into a structure from the Materials Project or the Crystallography Open Database and relaxing it with the learned potential PET-OMat"}, "ground_state": {"method": "r²SCAN+rVV10", "program": "dft", "energy_above_hull_meV_per_atom": 23, "magnetic_order": "none"}, "notes_on_the_results": {"notes": ["The undoped crystal's own electrons and holes change the coefficient by 10 μV/K or more up to 10¹⁸ per cm³ at 300 K, up to 10¹⁹ at 600 K and up to 10¹⁹ at 900 K, and the second set's often at heavier doping and lower temperature too. Those values hang on the gap, and on giving electrons and holes the same relaxation time. r²SCAN usually makes a gap too narrow. HSE06 gives these bands a gap of 0.16 eV.", "The bands have a gap of 0.05 eV, against a gap of 1.07 eV without spin–orbit coupling. A narrow gap or an overlap can change much with the method, and these results with it.", "The sums count the calculated bands' states within 1.2 eV of the band edges, with BoltzTraP2's limit on the Fermi function's argument (fd._FD_XMAX) set to 60. For the second set, our script finds the mean squared velocity at each energy in bins of 0.005 meV, on up to eight randomly shifted k-meshes.", "BoltzTraP2 interpolated the bands from 655 k-points that symmetry leaves distinct, and misses further points near the edges by about 1 meV. The crystal's lattice planes lie up to 14.2 Å apart, so each k-point near a band edge was put on a line of 16 across the zone, at right angles to those planes. As a check, the sums were repeated with lines of half as many, and with a Fourier series that is smoother from one line to the next, and on a coarser mesh of the interpolated bands, each time with other random shifts. That changes the given tables of Seebeck coefficients and conductivities by 5% or less, with a coefficient's size taken as at least 86 μV/K and at most 500. Any that it changes by over 5%, or doesn't give, is null, as is an axis's coefficient wherever its conductivity is. So is any mass or power factor that rests on one, or itself changes by over 10%, or whose best doping isn't settled.", "A Seebeck coefficient is also null where the Fermi level would lie over 0.5 eV beyond the gap, which wasn't calculated.", "The highest power factor is sought among the dopings of 10¹⁷ to 10²¹ per cm³ that give the coefficient the carriers' own sign, and leave the Fermi level within 0.5 eV of the gap. At 300, 600 and 900 K its coefficient is under 100 μV/K in size, so the carriers' own conduction of heat would leave a poor thermoelectric."]}, "run_times": {"this_property": ["r²SCAN single point, 2 runs (7 atoms): 4 s (49 k-points) and 9 s (169 k-points) on 4 vCPUs.", "r²SCAN single point with band energies (7 atoms, 49 k-points, bands at 41 k-points): 3 s on one H100 GPU.", "r²SCAN single point with band energies (7 atoms, 49 k-points, bands at 4 k-points): 9 s on 4 vCPUs (Intel Xeon Platinum 8259CL).", "r²SCAN+SOC single point with band energies, 7 runs (7 atoms, 49 k-points): from 24 s (bands at 17 k-points) to 3.9 min (bands at 188 k-points) on 4 vCPUs (Intel Xeon), summing to 11 min.", "BoltzTraP2, band interpolation and Boltzmann transport, 4 runs (7 atoms, 7 bands): from 15 s (335 irreducible k-points) to 29 s (655 irreducible k-points) on 4 vCPUs (AMD EPYC), summing to 87 s.", "Together these used 52 vCPU-minutes and 3 s of an H100."]}}